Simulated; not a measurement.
{"formula": "Ba3Lu4O9", "space_group": "R32", "property": "phonon spectrum", "method": {"name": "harmonic phonons by finite displacements in r²SCAN", "program": "The DFT code for the forces and phonopy 4.13 for the interpolation, with our own scripts for the force constants and sums", "known_error": "In our tests of r²SCAN on insulators without moments, the highest optical frequency at Γ, without any longitudinal shift, was typically 1.3% from the measured one (91 crystals) and the entropy at 298 K 1.2% (62), with nine in ten within about 6 and 4%, but one soft polar mode was 30% too low."}, "notes": ["The force constants are from frozen waves at 4 distinct wavevectors, on a superlattice that is at least 11 Å across.", "The LO–TO splitting is from Born charges and ε∞ found by perturbation theory with r²SCAN.", "The optical frequencies at Γ are without the shift of the longitudinal modes.", "The sums over the modes are given whether or not the crystal survives to each temperature, and leave out anharmonicity and thermal expansion.", "An instability between the calculated wavevectors could be missed, as could a weak one to a uniform strain.", "The Debye temperature is that of a Debye spectrum with the same mean frequency, and can lie far from the usual one, which rests on the sound waves.", "The dispersion's lines are in the reciprocal axes of the conventional cell, and run from Γ up to the wave that doubles the primitive cell. A point with * is interpolated, which is least sure for the lowest branches, and can make a real mode imaginary. At ζ = 0 the longitudinal modes have their shift for that direction.", "Wavevectors q are in the reciprocal axes of the conventional cell.", "The remaining notes are on the crystal's structure and ground state.", "The gap in r²SCAN is typically 20 to 30% too narrow, by our tests."], "structure": {"cell": {"a": 5.999, "c": 24.889}, "sites": [["Ba", "3a", 0, 0, 0], ["Ba", "6c", 0, 0, 0.4183], ["Lu", "6c", 0, 0, 0.157], ["Lu", "6c", 0, 0, 0.2819], ["O", "9d", 0.5498, 0, 0], ["O", "18f", 0.0121, 0.4611, 0.4436]], "relaxed_in": "r²SCAN", "starting_structure": "a calculated one from the Open Quantum Materials Database"}, "values": {"has_imaginary_modes": false, "highest_frequency_cm-1": 691, "optical_frequencies_at_gamma_cm-1": [24, 74, 74, 78, 78, 78, 105, 105, 109, 121, 126, 129, 129, 133, 133, 156, 158, 158, 186, 186, 186, 187, 204, 204, 210, 229, 229, 250, 275, 275, 329, 329, 344, 344, 408, 411, 464, 464, 513, 513, 520, 520, 572, 632, 690], "highest_longitudinal_frequency_at_gamma_cm-1": 691, "frequencies_at_zone_boundary_cm-1": {"q = (0, 1/2, 1)": [18, 29, 50, 60, 72, 76, 76, 85, 90, 103, 106, 110, 123, 128, 137, 140, 143, 150, 161, 162, 172, 178, 184, 200, 213, 229, 242, 247, 255, 267, 274, 276, 281, 333, 336, 348, 374, 397, 403, 459, 502, 512, 520, 520, 579, 597, 636, 667], "q = (1/2, 0, 1/2)": [22, 36, 48, 66, 72, 77, 81, 83, 86, 98, 111, 116, 120, 125, 126, 140, 145, 146, 154, 162, 174, 188, 191, 199, 203, 231, 232, 239, 254, 255, 281, 282, 312, 330, 336, 349, 379, 384, 405, 470, 490, 502, 511, 531, 587, 594, 649, 659], "q = (0, 0, 3/2)": [39, 39, 46, 54, 54, 76, 93, 93, 94, 103, 103, 103, 109, 112, 112, 127, 155, 157, 159, 159, 163, 163, 184, 184, 198, 205, 205, 216, 216, 218, 291, 291, 305, 305, 353, 353, 406, 407, 449, 472, 472, 494, 494, 531, 531, 613, 662, 678]}, "dispersion_cm-1": {"(ζ, 0, 0)": {"ζ = 0": [0, 0, 0, 24, 74, 78, 78, 78, 85, 105, 109, 110, 121, 126, 129, 132, 133, 137, 156, 158, 163, 186, 186, 187, 187, 204, 204, 210, 229, 249, 250, 275, 328, 329, 344, 344, 357, 408, 411, 464, 513, 513, 517, 520, 572, 588, 632, 690], "ζ = 3/4*": [28, 41, 51, 62, 69, 81, 86, 90, 94, 96, 99, 104, 111, 121, 123, 130, 145, 155, 159, 163, 170, 181, 184, 194, 200, 210, 217, 230, 239, 267, 277, 279, 305, 313, 343, 355, 378, 403, 408, 472, 492, 496, 521, 531, 551, 603, 649, 673], "ζ = 3/2": [18, 29, 50, 60, 72, 76, 76, 85, 90, 103, 106, 110, 123, 128, 137, 140, 143, 150, 161, 162, 172, 178, 184, 200, 213, 229, 242, 247, 255, 267, 274, 276, 281, 333, 336, 348, 374, 397, 403, 459, 502, 512, 520, 520, 579, 597, 636, 667]}, "(ζ, ζ, 0)": {"ζ = 0": [0, 0, 0, 24, 74, 78, 78, 78, 85, 105, 109, 110, 121, 126, 129, 132, 133, 137, 156, 158, 163, 186, 186, 187, 187, 204, 204, 210, 229, 249, 250, 275, 328, 329, 344, 344, 357, 408, 411, 464, 513, 513, 517, 520, 572, 588, 632, 690], "ζ = 1/3*": [24, 58, 61, 66, 66, 75, 75, 85, 88, 103, 112, 114, 122, 123, 132, 141, 144, 150, 160, 164, 173, 183, 192, 198, 216, 231, 241, 247, 256, 265, 268, 282, 297, 324, 342, 357, 365, 389, 402, 466, 500, 502, 515, 522, 591, 593, 652, 652], "ζ = 1/2": [18, 29, 50, 60, 72, 76, 76, 85, 90, 103, 106, 110, 123, 128, 137, 140, 143, 150, 161, 162, 172, 178, 184, 200, 213, 229, 242, 247, 255, 267, 274, 276, 281, 333, 336, 348, 374, 397, 403, 459, 502, 512, 520, 520, 579, 597, 636, 667]}, "(0, 0, ζ)": {"ζ = 0": [0, 0, 0, 43, 74, 74, 78, 78, 83, 105, 105, 109, 124, 126, 129, 129, 133, 133, 156, 158, 158, 186, 186, 187, 188, 204, 204, 210, 229, 229, 275, 275, 329, 329, 344, 344, 404, 411, 449, 464, 464, 513, 513, 520, 520, 628, 632, 691], "ζ = 3/4*": [23, 23, 42, 58, 63, 64, 79, 87, 89, 102, 104, 104, 117, 119, 124, 130, 146, 147, 156, 161, 165, 167, 184, 190, 192, 198, 206, 214, 224, 226, 281, 282, 315, 320, 349, 351, 405, 409, 449, 467, 468, 503, 503, 527, 528, 617, 648, 686], "ζ = 3/2": [39, 39, 46, 54, 54, 76, 93, 93, 94, 103, 103, 103, 109, 112, 112, 127, 155, 157, 159, 159, 163, 163, 184, 184, 198, 205, 205, 216, 216, 218, 291, 291, 305, 305, 353, 353, 406, 407, 449, 472, 472, 494, 494, 531, 531, 613, 662, 678]}}, "density_of_states": {"bin_width_cm-1": 40, "percent_of_modes": [3, 10, 14, 12, 11, 8, 7, 4, 6, 4, 3, 2, 6, 3, 3, 1, 3, 0]}, "mean_frequency_cm-1": 254, "mean_frequency_by_element_cm-1": {"Ba": 93, "Lu": 146, "O": 356}, "debye_temperature_of_the_mean_frequency_K": 487, "widest_gap_cm-1": 10, "branch_groups": [{"branches": 39, "range_cm-1": [0, 449], "kinetic_energy_percent": {"O": 47, "Lu": 30, "Ba": 23}}, {"branches": 9, "range_cm-1": [459, 691], "kinetic_energy_percent": {"O": 98}}], "zero_point_energy_meV_per_atom": 47.2, "vibrational_free_energy_meV_per_atom": {"50 K": 47, "100 K": 43, "200 K": 27, "298 K": 2, "600 K": -115, "1000 K": -327}, "vibrational_entropy_J_per_K_mol_atoms": {"50 K": 3.6, "100 K": 9.9, "200 K": 20.6, "298 K": 28.6, "600 K": 44.5, "1000 K": 56.9}, "isochoric_heat_capacity_J_per_K_mol_atoms": {"50 K": 6.1, "100 K": 12.2, "200 K": 18.5, "298 K": 21.3, "600 K": 23.9, "1000 K": 24.5}, "isochoric_specific_heat_at_298_K_J_per_g_K": 0.272, "mean_on_site_force_constant_N_per_m": {"Ba": 92, "Lu": 276, "O": 144}, "rms_displacement_along_one_axis_at_298_K_Å": {"Ba": 0.132, "Lu": 0.066, "O": 0.115}, "rms_displacement_along_one_axis_at_0_K_Å": {"Ba": 0.043, "Lu": 0.029, "O": 0.064}, "rms_displacement_by_axis_at_298_K_Å": {"Ba": {"c": 0.174, "perpendicular to c": 0.104}, "Lu": {"c": 0.065, "perpendicular to c": 0.067}, "O": {"c": 0.099, "perpendicular to c": 0.122}}}, "ground_state": {"method": "r²SCAN", "program": "dft", "energy_above_hull_meV_per_atom": 8, "magnetic_order": "none"}, "notes_on_the_results": {"notes": ["The zone's boundary is listed only where a wave doubles the cell. The softest mode there has 93% of its kinetic energy on Ba, and moves the atoms mostly along c. Ba moves furthest.", "The remaining notes are on the crystal's structure and ground state.", "The crystal lies 8 meV per atom above another structure of this formula, one from the Materials Project in space group R3."]}, "run_times": {"this_property": ["r²SCAN single point, 19 runs (16 atoms, 4×4×4 k-mesh): 19 to 40 s each on 4 vCPUs (AMD EPYC), summing to 11 min.", "r²SCAN single point, 60 runs (32 atoms, 32 k-points): 14 to 28 s each on 16 vCPUs (AMD EPYC), summing to 21 min.", "r²SCAN DFPT permittivity and Born charges with their ground state (16 atoms, 49 k-points, further k-points of its own for the field's response): 19 s on 16 vCPUs (AMD EPYC).", "phonopy, phonon spectrum and thermal properties from given force constants (16 atoms): 4 s on 4 vCPUs (AMD EPYC).", "phonopy, phonon density of states from given force constants (16 atoms): 3 s on 4 vCPUs (AMD EPYC).", "phonopy, phonon dispersion from given force constants (16 atoms): 2 s on 4 vCPUs (AMD EPYC).", "Together these used 6.3 vCPU-hours."]}}